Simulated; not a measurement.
{"formula": "SrMn2(P2O7)2", "space_group": "P-1", "property": "orbital make-up of the electronic states", "method": {"name": "r²SCAN+U (U = 1.7 eV on Mn), with Löwdin's projections of the states", "program": "our DFT code", "known_error": "In our tests on eleven compounds of Cr to Ni, VASP's U, which acts on other orbitals than our DFT code's, gave the d states 1 to 9 points more of the valence edge, in one made the lowest empty state another band's, and moved the d states' centre up by up to 0.4 eV and the anion's p down by up to 0.6 in the five where those were compared, while another choice of orbitals often changes a share by 10 to 60% of itself."}, "notes": ["Our DFT code projects the states on free atoms' orbitals, made orthogonal by Löwdin's method, and our own script averages over energy, so counts and shares are approximate.", "A shell's centre is the mean energy of the middle 80% of its filled states, over all its element's atoms, and its marks are the means around their 10% and 90% points. Its count includes its share of the bonds, so a formally empty shell has one too.", "What a shell has below the lowest energy that is counted, as in the 2s bands of N, O and F, is left out, so its count can be short.", "Energies are from the valence-band top, and states are counted down to −12 eV. A shell may have gaps between its marks, so its centre is a mean and needn't be a level. Weight in a distant band can pull a mark far out, and the centre too.", "The U lowers the filled states of the shell that it acts on and raises the empty ones, so these figures depend on its size.", "The shares of the highest filled and the lowest empty state are means over any states that are degenerate with them. Those within 0.3 eV can differ, since a flatter band nearby can outweigh that state.", "The rest of the states lies in shells that aren't named, such as most elements' outer s, or in no orbital, as between the atoms. Most metals' empty p shells aren't projected on, so their neighbours' counts and shares take in part of that weight.", "The empty d shell of Sr is projected on for the shares, and not for the counts.", "The d shell of Sr is wide enough to take in part of the neighbours' states, so its weight in the filled states can be too high.", "The remaining notes are on the crystal's structure and ground state.", "In our tests on oxides, the gap in r²SCAN with a U missed measured ones by 0.5 eV on average, and was about as often too wide as too narrow.", "r²SCAN+U can choose the wrong magnetic order, or give one to a crystal that really has none."], "caution": "The crystal's structure or ground state is in some doubt; see the notes after the results.", "values": {"filled_shells": {"Mn 3d": {"electrons_per_atom": 4.8, "centre_eV": -3.59, "lower_mark_eV": -6.4, "upper_mark_eV": -0.8}, "P 3p": {"electrons_per_atom": 1.1, "centre_eV": -5.95, "lower_mark_eV": -9.4, "upper_mark_eV": -2.8}, "O 2p": {"electrons_per_atom": 5.1, "centre_eV": -3.59, "lower_mark_eV": -7.4, "upper_mark_eV": -1.2}}, "shares_within_0.3_eV_of_the_valence_band_top_percent": {"O 2p": 58, "Mn 3d": 36, "P 3p": 1, "the rest": 5}, "shares_within_0.3_eV_of_the_conduction_band_bottom_percent": {"Mn 3d": 59, "O 2p": 29, "P 3p": 2, "the rest": 10}, "shares_of_the_highest_filled_state_percent": {"O 2p": 61, "Mn 3d": 33, "the rest": 4}, "shares_of_the_lowest_empty_state_percent": {"Mn 3d": 60, "O 2p": 26, "P 3p": 2, "the rest": 12}}, "structure": {"cell": {"a": 4.778, "b": 7.193, "c": 7.953, "alpha": 87.02, "beta": 85.25, "gamma": 71.02}, "sites": [["Sr", "1a", 0, 0, 0], ["Mn", "1b", 0, 0, 0.5], ["Mn", "1e", 0.5, 0.5, 0], ["P", "2i", 0.0284, 0.3776, 0.2411], ["P", "2i", 0.3933, 0.2249, 0.7043], ["O", "2i", 0.0975, 0.1877, 0.342], ["O", "2i", 0.1164, 0.6459, 0.9194], ["O", "2i", 0.1874, 0.1026, 0.7122], ["O", "2i", 0.2007, 0.4503, 0.6556], ["O", "2i", 0.3114, 0.4281, 0.1991], ["O", "2i", 0.3731, 0.8162, 0.4424], ["O", "2i", 0.4883, 0.7757, 0.1228]], "relaxed_in": "r²SCAN+U (U = 1.7 eV on Mn)", "starting_structure": "a guess, made by putting other elements into another crystal's structure, and relaxing or resizing it with learned potentials"}, "ground_state": {"method": "r²SCAN+U", "program": "our DFT code", "energy_above_hull_meV_per_atom": 0, "magnetic_order": "antiferromagnetic"}, "notes_on_the_results": {"notes": ["The remaining notes are on the crystal's structure and ground state.", "The electrons with a U may settle in several states, and this is the lowest that a search found in this cell."]}, "run_times": {"this_property": ["Our DFT code, r²SCAN+U single point with density of states, 2 runs (42 atoms, 54 k-points, 432-point k-mesh for the density of states, spin-polarised): 5.6 to 7.2 min each on 16 vCPUs (AMD EPYC).", "Of these, the runs added for the analysis of the shells (methods run: r²SCAN+U) used 89 vCPU-minutes.", "Of these, the runs added for the analysis of the band edges (methods run: r²SCAN+U) used 1.9 vCPU-hours.", "A calculation may also rest on runs that weren't added for it."]}}